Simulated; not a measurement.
{"series": "the vacancy at site 64 in a stack of Al₂O₃ on GaN(0001), and in stacks of the same bonding, by the channel's share of Al", "what_changes": "the channel's share of Al", "about": "These values are gathered from the members' own records, and the series may have further members that aren't given here. A pair of members is compared in the methods that have both. The methods disagree on it if two put it in opposite orders, each by more than any stated margin, and it's otherwise too close to tell if one is within that margin. Signs are counted likewise. A percentage is null where the mean size is within the margin. Agreement between methods doesn't show that they're right.", "quantities": [{"quantity": "the level +3/+2, in eV over the valence edge that each member names", "methods_and_checks": [{"for": ["0%: a vacancy of N, 6.2 Å into the GaN from interface 2, the N face, (000-1), of GaN under Al₂O₃ (at N64, which was bonded to four Ga), from the valence edge of GaN"], "about": "Plane-wave PAW DFT, with waves that fade out about a cutoff of 510 eV and end at 561, the one k-point (¼, ¼, ¼) and 0.01 eV of Gaussian smearing. The meta-GGA r²SCAN and the screened hybrid HSE06 each relaxed all the atoms, at a fixed lattice. Each cell is a periodic stack of 200 to 350 atoms or so, and a charge's images are corrected for in a model of layered dielectrics. Each charge has the lowest form that a search found near that site with the charge kept at the defect. Where a level lies outside the stack's gap, one of its charges is only metastable, and may lie several eV over a form that gives its carrier to the bands. A layer's band edges are calculated apart, in the same functional on a k-mesh, and lined up by the potential at its inner atoms. They are the bulk material's, and lack a thin layer's confinement, though a monolayer's are those of the lone sheet. A crystal's have r²SCAN's shift from spin–orbit coupling, which nothing else has, and a glass's lie in the tails of its bands. Against 10 measured levels of dangling bonds at Si and SiC under SiO₂, HSE06 was 0.58 eV off on average (28% of the gap). That failed our check, as it did no better between like cases than predicting no change. On Si its +1/0 levels were on average 0.31 eV too low (28%), and its 0/−1 levels 0.13 eV too high (12%). On SiC those of a C adatom over a second-layer C, which may not be the measured centre, were 2.01 eV too high (62%). On the hollow site, which was tried afterwards, its +1/0 level was 0.43 eV too low (13%), and its 0/−1 level 0.92 eV too high (28%). Against 46 measured levels of main-group defects in bulk crystals, placed in the middle of such stacks' channels, HSE06 gave a value for 43, and was 0.13 eV off on average (7% of the gap). That missed our marks, but beat predicting no change between like cases. Against 24 measured levels of transition metals placed likewise, HSE06 was 0.18 eV off on average (13% of the gap). That passed our check. Against 9 measured levels in insulators, which are less surely assigned, HSE06 gave a value for 7, and was 0.54 eV off on average (8% of the insulator's calculated gap), mostly too low. That missed our marks, but beat predicting no change between like cases. Against 36 measured valence offsets at insulators, HSE06 was 0.73 eV off on average (36% of their size), mostly too low. That missed our marks, but beat predicting no change between like cases. HSE06's isotropic hyperfine couplings were a median of 22% from 9 measured ones. That missed our marks, but beat predicting no change between like cases. On Al₂O₃ on GaN(0001): The disorder of so small a cell leaves a built-in field of about 0.9 V/nm in the film, in HSE06, which shifts its levels with depth. The Al₂O₃ has partly ordered, following the crystal, with its O in five planes, so it is no true glass, though its band edges are taken as the glass's."}, {"for": ["25%: a vacancy of N, 6.1 Å into the Al₀.₂₅Ga₀.₇₅N from interface 2, the N face, (000-1), of Al₀.₂₅Ga₀.₇₅N under Al₂O₃ (at N64, which was bonded to three Ga and one Al), from the valence edge of Al₀.₂₅Ga₀.₇₅N"], "about": "Plane-wave PAW DFT, with waves that fade out about a cutoff of 510 eV and end at 561, the one k-point (¼, ¼, ¼) and 0.01 eV of Gaussian smearing. The meta-GGA r²SCAN and the screened hybrid HSE06 each relaxed all the atoms, at a fixed lattice. Each cell is a periodic stack of 200 to 350 atoms or so, and a charge's images are corrected for in a model of layered dielectrics. Each charge has the lowest form that a search found near that site with the charge kept at the defect. Where a level lies outside the stack's gap, one of its charges is only metastable, and may lie several eV over a form that gives its carrier to the bands. A layer's band edges are calculated apart, in the same functional on a k-mesh, and lined up by the potential at its inner atoms. They are the bulk material's, and lack a thin layer's confinement, though a monolayer's are those of the lone sheet. A crystal's have r²SCAN's shift from spin–orbit coupling, which nothing else has, and a glass's lie in the tails of its bands. Against 10 measured levels of dangling bonds at Si and SiC under SiO₂, HSE06 was 0.58 eV off on average (28% of the gap). That failed our check, as it did no better between like cases than predicting no change. On Si its +1/0 levels were on average 0.31 eV too low (28%), and its 0/−1 levels 0.13 eV too high (12%). On SiC those of a C adatom over a second-layer C, which may not be the measured centre, were 2.01 eV too high (62%). On the hollow site, which was tried afterwards, its +1/0 level was 0.43 eV too low (13%), and its 0/−1 level 0.92 eV too high (28%). Against 46 measured levels of main-group defects in bulk crystals, placed in the middle of such stacks' channels, HSE06 gave a value for 43, and was 0.13 eV off on average (7% of the gap). That missed our marks, but beat predicting no change between like cases. Against 24 measured levels of transition metals placed likewise, HSE06 was 0.18 eV off on average (13% of the gap). That passed our check. Against 9 measured levels in insulators, which are less surely assigned, HSE06 gave a value for 7, and was 0.54 eV off on average (8% of the insulator's calculated gap), mostly too low. That missed our marks, but beat predicting no change between like cases. Against 36 measured valence offsets at insulators, HSE06 was 0.73 eV off on average (36% of their size), mostly too low. That missed our marks, but beat predicting no change between like cases. HSE06's isotropic hyperfine couplings were a median of 22% from 9 measured ones. That missed our marks, but beat predicting no change between like cases. On Al₂O₃ on Al₀.₂₅Ga₀.₇₅N(0001): The disorder of so small a cell leaves a built-in field of about 0.6 V/nm in the film, in HSE06, which shifts its levels with depth. The Al₂O₃ has partly ordered, following the crystal, with its O in five planes, so it is no true glass, though its band edges are taken as the glass's."}], "members": [{"member": "0%: a vacancy of N, 6.2 Å into the GaN from interface 2, the N face, (000-1), of GaN under Al₂O₃ (at N64, which was bonded to four Ga), from the valence edge of GaN", "note": "In HSE06 these two charges are never the lowest together.", "HSE06": 0.43, "HISS": 0.81, "TASK": -0.08, "r²SCAN": -0.15}, {"member": "25%: a vacancy of N, 6.1 Å into the Al₀.₂₅Ga₀.₇₅N from interface 2, the N face, (000-1), of Al₀.₂₅Ga₀.₇₅N under Al₂O₃ (at N64, which was bonded to three Ga and one Al), from the valence edge of Al₀.₂₅Ga₀.₇₅N", "note": "In HSE06 these two charges are never the lowest together.", "HSE06": 0.79, "HISS": 1.22, "TASK": 0.28, "r²SCAN": 0.16}], "agreement": {"margin": 0.05, "HISS against HSE06": {"on_each_member's_sign": {"agree": 2, "disagree": 0}, "on_each_pair's_order": {"agree": 1, "disagree": 0}, "mean_difference": 0.405, "mean_absolute_difference_as_percent_of_the_mean_size": 66.4, "mean_absolute_difference_in_changes_between_members_as_percent_of_their_mean_size": 13.9}, "TASK against HSE06": {"on_each_member's_sign": {"agree": 1, "disagree": 1}, "on_each_pair's_order": {"agree": 1, "disagree": 0}, "mean_difference": -0.51, "mean_absolute_difference_as_percent_of_the_mean_size": 83.6, "mean_absolute_difference_in_changes_between_members_as_percent_of_their_mean_size": 0.0}, "r²SCAN against HSE06": {"on_each_member's_sign": {"agree": 1, "disagree": 1}, "on_each_pair's_order": {"agree": 1, "disagree": 0}, "mean_difference": -0.605, "mean_absolute_difference_as_percent_of_the_mean_size": 99.2, "mean_absolute_difference_in_changes_between_members_as_percent_of_their_mean_size": 13.9}}}, {"quantity": "the level +3/+1, in eV over the valence edge that each member names", "methods_and_checks": [{"for": ["0%: a vacancy of N, 6.2 Å into the GaN from interface 2, the N face, (000-1), of GaN under Al₂O₃ (at N64, which was bonded to four Ga), from the valence edge of GaN"], "about": "Plane-wave PAW DFT, with waves that fade out about a cutoff of 510 eV and end at 561, the one k-point (¼, ¼, ¼) and 0.01 eV of Gaussian smearing. The meta-GGA r²SCAN and the screened hybrid HSE06 each relaxed all the atoms, at a fixed lattice. Each cell is a periodic stack of 200 to 350 atoms or so, and a charge's images are corrected for in a model of layered dielectrics. Each charge has the lowest form that a search found near that site with the charge kept at the defect. Where a level lies outside the stack's gap, one of its charges is only metastable, and may lie several eV over a form that gives its carrier to the bands. A layer's band edges are calculated apart, in the same functional on a k-mesh, and lined up by the potential at its inner atoms. They are the bulk material's, and lack a thin layer's confinement, though a monolayer's are those of the lone sheet. A crystal's have r²SCAN's shift from spin–orbit coupling, which nothing else has, and a glass's lie in the tails of its bands. Against 10 measured levels of dangling bonds at Si and SiC under SiO₂, HSE06 was 0.58 eV off on average (28% of the gap). That failed our check, as it did no better between like cases than predicting no change. On Si its +1/0 levels were on average 0.31 eV too low (28%), and its 0/−1 levels 0.13 eV too high (12%). On SiC those of a C adatom over a second-layer C, which may not be the measured centre, were 2.01 eV too high (62%). On the hollow site, which was tried afterwards, its +1/0 level was 0.43 eV too low (13%), and its 0/−1 level 0.92 eV too high (28%). Against 46 measured levels of main-group defects in bulk crystals, placed in the middle of such stacks' channels, HSE06 gave a value for 43, and was 0.13 eV off on average (7% of the gap). That missed our marks, but beat predicting no change between like cases. Against 24 measured levels of transition metals placed likewise, HSE06 was 0.18 eV off on average (13% of the gap). That passed our check. Against 9 measured levels in insulators, which are less surely assigned, HSE06 gave a value for 7, and was 0.54 eV off on average (8% of the insulator's calculated gap), mostly too low. That missed our marks, but beat predicting no change between like cases. Against 36 measured valence offsets at insulators, HSE06 was 0.73 eV off on average (36% of their size), mostly too low. That missed our marks, but beat predicting no change between like cases. HSE06's isotropic hyperfine couplings were a median of 22% from 9 measured ones. That missed our marks, but beat predicting no change between like cases. On Al₂O₃ on GaN(0001): The disorder of so small a cell leaves a built-in field of about 0.9 V/nm in the film, in HSE06, which shifts its levels with depth. The Al₂O₃ has partly ordered, following the crystal, with its O in five planes, so it is no true glass, though its band edges are taken as the glass's."}, {"for": ["25%: a vacancy of N, 6.1 Å into the Al₀.₂₅Ga₀.₇₅N from interface 2, the N face, (000-1), of Al₀.₂₅Ga₀.₇₅N under Al₂O₃ (at N64, which was bonded to three Ga and one Al), from the valence edge of Al₀.₂₅Ga₀.₇₅N"], "about": "Plane-wave PAW DFT, with waves that fade out about a cutoff of 510 eV and end at 561, the one k-point (¼, ¼, ¼) and 0.01 eV of Gaussian smearing. The meta-GGA r²SCAN and the screened hybrid HSE06 each relaxed all the atoms, at a fixed lattice. Each cell is a periodic stack of 200 to 350 atoms or so, and a charge's images are corrected for in a model of layered dielectrics. Each charge has the lowest form that a search found near that site with the charge kept at the defect. Where a level lies outside the stack's gap, one of its charges is only metastable, and may lie several eV over a form that gives its carrier to the bands. A layer's band edges are calculated apart, in the same functional on a k-mesh, and lined up by the potential at its inner atoms. They are the bulk material's, and lack a thin layer's confinement, though a monolayer's are those of the lone sheet. A crystal's have r²SCAN's shift from spin–orbit coupling, which nothing else has, and a glass's lie in the tails of its bands. Against 10 measured levels of dangling bonds at Si and SiC under SiO₂, HSE06 was 0.58 eV off on average (28% of the gap). That failed our check, as it did no better between like cases than predicting no change. On Si its +1/0 levels were on average 0.31 eV too low (28%), and its 0/−1 levels 0.13 eV too high (12%). On SiC those of a C adatom over a second-layer C, which may not be the measured centre, were 2.01 eV too high (62%). On the hollow site, which was tried afterwards, its +1/0 level was 0.43 eV too low (13%), and its 0/−1 level 0.92 eV too high (28%). Against 46 measured levels of main-group defects in bulk crystals, placed in the middle of such stacks' channels, HSE06 gave a value for 43, and was 0.13 eV off on average (7% of the gap). That missed our marks, but beat predicting no change between like cases. Against 24 measured levels of transition metals placed likewise, HSE06 was 0.18 eV off on average (13% of the gap). That passed our check. Against 9 measured levels in insulators, which are less surely assigned, HSE06 gave a value for 7, and was 0.54 eV off on average (8% of the insulator's calculated gap), mostly too low. That missed our marks, but beat predicting no change between like cases. Against 36 measured valence offsets at insulators, HSE06 was 0.73 eV off on average (36% of their size), mostly too low. That missed our marks, but beat predicting no change between like cases. HSE06's isotropic hyperfine couplings were a median of 22% from 9 measured ones. That missed our marks, but beat predicting no change between like cases. On Al₂O₃ on Al₀.₂₅Ga₀.₇₅N(0001): The disorder of so small a cell leaves a built-in field of about 0.6 V/nm in the film, in HSE06, which shifts its levels with depth. The Al₂O₃ has partly ordered, following the crystal, with its O in five planes, so it is no true glass, though its band edges are taken as the glass's."}], "members": [{"member": "0%: a vacancy of N, 6.2 Å into the GaN from interface 2, the N face, (000-1), of GaN under Al₂O₃ (at N64, which was bonded to four Ga), from the valence edge of GaN", "HSE06": 0.39, "HISS": 0.79, "TASK": -0.16, "r²SCAN": -0.16}, {"member": "25%: a vacancy of N, 6.1 Å into the Al₀.₂₅Ga₀.₇₅N from interface 2, the N face, (000-1), of Al₀.₂₅Ga₀.₇₅N under Al₂O₃ (at N64, which was bonded to three Ga and one Al), from the valence edge of Al₀.₂₅Ga₀.₇₅N", "HSE06": 0.69, "HISS": 1.13, "TASK": 0.13, "r²SCAN": 0.11}], "agreement": {"margin": 0.05, "HISS against HSE06": {"on_each_member's_sign": {"agree": 2, "disagree": 0}, "on_each_pair's_order": {"agree": 1, "disagree": 0}, "mean_difference": 0.42, "mean_absolute_difference_as_percent_of_the_mean_size": 77.8, "mean_absolute_difference_in_changes_between_members_as_percent_of_their_mean_size": 13.3}, "TASK against HSE06": {"on_each_member's_sign": {"agree": 1, "disagree": 1}, "on_each_pair's_order": {"agree": 1, "disagree": 0}, "mean_difference": -0.555, "mean_absolute_difference_as_percent_of_the_mean_size": 102.8, "mean_absolute_difference_in_changes_between_members_as_percent_of_their_mean_size": 3.3}, "r²SCAN against HSE06": {"on_each_member's_sign": {"agree": 1, "disagree": 1}, "on_each_pair's_order": {"agree": 1, "disagree": 0}, "mean_difference": -0.565, "mean_absolute_difference_as_percent_of_the_mean_size": 104.6, "mean_absolute_difference_in_changes_between_members_as_percent_of_their_mean_size": 10.0}}}, {"quantity": "the level +2/+1, in eV over the valence edge that each member names", "methods_and_checks": [{"for": ["0%: a vacancy of N, 6.2 Å into the GaN from interface 2, the N face, (000-1), of GaN under Al₂O₃ (at N64, which was bonded to four Ga), from the valence edge of GaN"], "about": "Plane-wave PAW DFT, with waves that fade out about a cutoff of 510 eV and end at 561, the one k-point (¼, ¼, ¼) and 0.01 eV of Gaussian smearing. The meta-GGA r²SCAN and the screened hybrid HSE06 each relaxed all the atoms, at a fixed lattice. Each cell is a periodic stack of 200 to 350 atoms or so, and a charge's images are corrected for in a model of layered dielectrics. Each charge has the lowest form that a search found near that site with the charge kept at the defect. Where a level lies outside the stack's gap, one of its charges is only metastable, and may lie several eV over a form that gives its carrier to the bands. A layer's band edges are calculated apart, in the same functional on a k-mesh, and lined up by the potential at its inner atoms. They are the bulk material's, and lack a thin layer's confinement, though a monolayer's are those of the lone sheet. A crystal's have r²SCAN's shift from spin–orbit coupling, which nothing else has, and a glass's lie in the tails of its bands. Against 10 measured levels of dangling bonds at Si and SiC under SiO₂, HSE06 was 0.58 eV off on average (28% of the gap). That failed our check, as it did no better between like cases than predicting no change. On Si its +1/0 levels were on average 0.31 eV too low (28%), and its 0/−1 levels 0.13 eV too high (12%). On SiC those of a C adatom over a second-layer C, which may not be the measured centre, were 2.01 eV too high (62%). On the hollow site, which was tried afterwards, its +1/0 level was 0.43 eV too low (13%), and its 0/−1 level 0.92 eV too high (28%). Against 46 measured levels of main-group defects in bulk crystals, placed in the middle of such stacks' channels, HSE06 gave a value for 43, and was 0.13 eV off on average (7% of the gap). That missed our marks, but beat predicting no change between like cases. Against 24 measured levels of transition metals placed likewise, HSE06 was 0.18 eV off on average (13% of the gap). That passed our check. Against 9 measured levels in insulators, which are less surely assigned, HSE06 gave a value for 7, and was 0.54 eV off on average (8% of the insulator's calculated gap), mostly too low. That missed our marks, but beat predicting no change between like cases. Against 36 measured valence offsets at insulators, HSE06 was 0.73 eV off on average (36% of their size), mostly too low. That missed our marks, but beat predicting no change between like cases. HSE06's isotropic hyperfine couplings were a median of 22% from 9 measured ones. That missed our marks, but beat predicting no change between like cases. On Al₂O₃ on GaN(0001): The disorder of so small a cell leaves a built-in field of about 0.9 V/nm in the film, in HSE06, which shifts its levels with depth. The Al₂O₃ has partly ordered, following the crystal, with its O in five planes, so it is no true glass, though its band edges are taken as the glass's."}, {"for": ["25%: a vacancy of N, 6.1 Å into the Al₀.₂₅Ga₀.₇₅N from interface 2, the N face, (000-1), of Al₀.₂₅Ga₀.₇₅N under Al₂O₃ (at N64, which was bonded to three Ga and one Al), from the valence edge of Al₀.₂₅Ga₀.₇₅N"], "about": "Plane-wave PAW DFT, with waves that fade out about a cutoff of 510 eV and end at 561, the one k-point (¼, ¼, ¼) and 0.01 eV of Gaussian smearing. The meta-GGA r²SCAN and the screened hybrid HSE06 each relaxed all the atoms, at a fixed lattice. Each cell is a periodic stack of 200 to 350 atoms or so, and a charge's images are corrected for in a model of layered dielectrics. Each charge has the lowest form that a search found near that site with the charge kept at the defect. Where a level lies outside the stack's gap, one of its charges is only metastable, and may lie several eV over a form that gives its carrier to the bands. A layer's band edges are calculated apart, in the same functional on a k-mesh, and lined up by the potential at its inner atoms. They are the bulk material's, and lack a thin layer's confinement, though a monolayer's are those of the lone sheet. A crystal's have r²SCAN's shift from spin–orbit coupling, which nothing else has, and a glass's lie in the tails of its bands. Against 10 measured levels of dangling bonds at Si and SiC under SiO₂, HSE06 was 0.58 eV off on average (28% of the gap). That failed our check, as it did no better between like cases than predicting no change. On Si its +1/0 levels were on average 0.31 eV too low (28%), and its 0/−1 levels 0.13 eV too high (12%). On SiC those of a C adatom over a second-layer C, which may not be the measured centre, were 2.01 eV too high (62%). On the hollow site, which was tried afterwards, its +1/0 level was 0.43 eV too low (13%), and its 0/−1 level 0.92 eV too high (28%). Against 46 measured levels of main-group defects in bulk crystals, placed in the middle of such stacks' channels, HSE06 gave a value for 43, and was 0.13 eV off on average (7% of the gap). That missed our marks, but beat predicting no change between like cases. Against 24 measured levels of transition metals placed likewise, HSE06 was 0.18 eV off on average (13% of the gap). That passed our check. Against 9 measured levels in insulators, which are less surely assigned, HSE06 gave a value for 7, and was 0.54 eV off on average (8% of the insulator's calculated gap), mostly too low. That missed our marks, but beat predicting no change between like cases. Against 36 measured valence offsets at insulators, HSE06 was 0.73 eV off on average (36% of their size), mostly too low. That missed our marks, but beat predicting no change between like cases. HSE06's isotropic hyperfine couplings were a median of 22% from 9 measured ones. That missed our marks, but beat predicting no change between like cases. On Al₂O₃ on Al₀.₂₅Ga₀.₇₅N(0001): The disorder of so small a cell leaves a built-in field of about 0.6 V/nm in the film, in HSE06, which shifts its levels with depth. The Al₂O₃ has partly ordered, following the crystal, with its O in five planes, so it is no true glass, though its band edges are taken as the glass's."}], "members": [{"member": "0%: a vacancy of N, 6.2 Å into the GaN from interface 2, the N face, (000-1), of GaN under Al₂O₃ (at N64, which was bonded to four Ga), from the valence edge of GaN", "note": "In HSE06 these two charges are never the lowest together.", "HSE06": 0.35, "HISS": 0.76, "TASK": -0.24, "r²SCAN": -0.17}, {"member": "25%: a vacancy of N, 6.1 Å into the Al₀.₂₅Ga₀.₇₅N from interface 2, the N face, (000-1), of Al₀.₂₅Ga₀.₇₅N under Al₂O₃ (at N64, which was bonded to three Ga and one Al), from the valence edge of Al₀.₂₅Ga₀.₇₅N", "note": "In HSE06 these two charges are never the lowest together.", "HSE06": 0.59, "HISS": 1.05, "TASK": -0.03, "r²SCAN": 0.05}], "agreement": {"margin": 0.05, "HISS against HSE06": {"on_each_member's_sign": {"agree": 2, "disagree": 0}, "on_each_pair's_order": {"agree": 1, "disagree": 0}, "mean_difference": 0.435, "mean_absolute_difference_as_percent_of_the_mean_size": 92.6, "mean_absolute_difference_in_changes_between_members_as_percent_of_their_mean_size": 20.8}, "TASK against HSE06": {"on_each_member's_sign": {"agree": 0, "disagree": 1, "too_close_to_tell": 1}, "on_each_pair's_order": {"agree": 1, "disagree": 0}, "mean_difference": -0.605, "mean_absolute_difference_as_percent_of_the_mean_size": 128.7, "mean_absolute_difference_in_changes_between_members_as_percent_of_their_mean_size": 12.5}, "r²SCAN against HSE06": {"on_each_member's_sign": {"agree": 0, "disagree": 1, "too_close_to_tell": 1}, "on_each_pair's_order": {"agree": 1, "disagree": 0}, "mean_difference": -0.53, "mean_absolute_difference_as_percent_of_the_mean_size": 112.8, "mean_absolute_difference_in_changes_between_members_as_percent_of_their_mean_size": 8.3}}}, {"quantity": "the level +1/0, in eV over the valence edge that each member names", "methods_and_checks": [{"for": ["0%: a vacancy of N, 6.2 Å into the GaN from interface 2, the N face, (000-1), of GaN under Al₂O₃ (at N64, which was bonded to four Ga), from the valence edge of GaN"], "about": "Plane-wave PAW DFT, with waves that fade out about a cutoff of 510 eV and end at 561, the one k-point (¼, ¼, ¼) and 0.01 eV of Gaussian smearing. The meta-GGA r²SCAN and the screened hybrid HSE06 each relaxed all the atoms, at a fixed lattice. Each cell is a periodic stack of 200 to 350 atoms or so, and a charge's images are corrected for in a model of layered dielectrics. Each charge has the lowest form that a search found near that site with the charge kept at the defect. Where a level lies outside the stack's gap, one of its charges is only metastable, and may lie several eV over a form that gives its carrier to the bands. A layer's band edges are calculated apart, in the same functional on a k-mesh, and lined up by the potential at its inner atoms. They are the bulk material's, and lack a thin layer's confinement, though a monolayer's are those of the lone sheet. A crystal's have r²SCAN's shift from spin–orbit coupling, which nothing else has, and a glass's lie in the tails of its bands. Against 10 measured levels of dangling bonds at Si and SiC under SiO₂, HSE06 was 0.58 eV off on average (28% of the gap). That failed our check, as it did no better between like cases than predicting no change. On Si its +1/0 levels were on average 0.31 eV too low (28%), and its 0/−1 levels 0.13 eV too high (12%). On SiC those of a C adatom over a second-layer C, which may not be the measured centre, were 2.01 eV too high (62%). On the hollow site, which was tried afterwards, its +1/0 level was 0.43 eV too low (13%), and its 0/−1 level 0.92 eV too high (28%). Against 46 measured levels of main-group defects in bulk crystals, placed in the middle of such stacks' channels, HSE06 gave a value for 43, and was 0.13 eV off on average (7% of the gap). That missed our marks, but beat predicting no change between like cases. Against 24 measured levels of transition metals placed likewise, HSE06 was 0.18 eV off on average (13% of the gap). That passed our check. Against 9 measured levels in insulators, which are less surely assigned, HSE06 gave a value for 7, and was 0.54 eV off on average (8% of the insulator's calculated gap), mostly too low. That missed our marks, but beat predicting no change between like cases. Against 36 measured valence offsets at insulators, HSE06 was 0.73 eV off on average (36% of their size), mostly too low. That missed our marks, but beat predicting no change between like cases. HSE06's isotropic hyperfine couplings were a median of 22% from 9 measured ones. That missed our marks, but beat predicting no change between like cases. On Al₂O₃ on GaN(0001): The disorder of so small a cell leaves a built-in field of about 0.9 V/nm in the film, in HSE06, which shifts its levels with depth. The Al₂O₃ has partly ordered, following the crystal, with its O in five planes, so it is no true glass, though its band edges are taken as the glass's."}, {"for": ["25%: a vacancy of N, 6.1 Å into the Al₀.₂₅Ga₀.₇₅N from interface 2, the N face, (000-1), of Al₀.₂₅Ga₀.₇₅N under Al₂O₃ (at N64, which was bonded to three Ga and one Al), from the valence edge of Al₀.₂₅Ga₀.₇₅N"], "about": "Plane-wave PAW DFT, with waves that fade out about a cutoff of 510 eV and end at 561, the one k-point (¼, ¼, ¼) and 0.01 eV of Gaussian smearing. The meta-GGA r²SCAN and the screened hybrid HSE06 each relaxed all the atoms, at a fixed lattice. Each cell is a periodic stack of 200 to 350 atoms or so, and a charge's images are corrected for in a model of layered dielectrics. Each charge has the lowest form that a search found near that site with the charge kept at the defect. Where a level lies outside the stack's gap, one of its charges is only metastable, and may lie several eV over a form that gives its carrier to the bands. A layer's band edges are calculated apart, in the same functional on a k-mesh, and lined up by the potential at its inner atoms. They are the bulk material's, and lack a thin layer's confinement, though a monolayer's are those of the lone sheet. A crystal's have r²SCAN's shift from spin–orbit coupling, which nothing else has, and a glass's lie in the tails of its bands. Against 10 measured levels of dangling bonds at Si and SiC under SiO₂, HSE06 was 0.58 eV off on average (28% of the gap). That failed our check, as it did no better between like cases than predicting no change. On Si its +1/0 levels were on average 0.31 eV too low (28%), and its 0/−1 levels 0.13 eV too high (12%). On SiC those of a C adatom over a second-layer C, which may not be the measured centre, were 2.01 eV too high (62%). On the hollow site, which was tried afterwards, its +1/0 level was 0.43 eV too low (13%), and its 0/−1 level 0.92 eV too high (28%). Against 46 measured levels of main-group defects in bulk crystals, placed in the middle of such stacks' channels, HSE06 gave a value for 43, and was 0.13 eV off on average (7% of the gap). That missed our marks, but beat predicting no change between like cases. Against 24 measured levels of transition metals placed likewise, HSE06 was 0.18 eV off on average (13% of the gap). That passed our check. Against 9 measured levels in insulators, which are less surely assigned, HSE06 gave a value for 7, and was 0.54 eV off on average (8% of the insulator's calculated gap), mostly too low. That missed our marks, but beat predicting no change between like cases. Against 36 measured valence offsets at insulators, HSE06 was 0.73 eV off on average (36% of their size), mostly too low. That missed our marks, but beat predicting no change between like cases. HSE06's isotropic hyperfine couplings were a median of 22% from 9 measured ones. That missed our marks, but beat predicting no change between like cases. On Al₂O₃ on Al₀.₂₅Ga₀.₇₅N(0001): The disorder of so small a cell leaves a built-in field of about 0.6 V/nm in the film, in HSE06, which shifts its levels with depth. The Al₂O₃ has partly ordered, following the crystal, with its O in five planes, so it is no true glass, though its band edges are taken as the glass's."}], "members": [{"member": "0%: a vacancy of N, 6.2 Å into the GaN from interface 2, the N face, (000-1), of GaN under Al₂O₃ (at N64, which was bonded to four Ga), from the valence edge of GaN", "HSE06": 3.01, "HISS": 3.52, "TASK": 2.57, "r²SCAN": 2.34}, {"member": "25%: a vacancy of N, 6.1 Å into the Al₀.₂₅Ga₀.₇₅N from interface 2, the N face, (000-1), of Al₀.₂₅Ga₀.₇₅N under Al₂O₃ (at N64, which was bonded to three Ga and one Al), from the valence edge of Al₀.₂₅Ga₀.₇₅N", "HSE06": 3.27, "HISS": 3.8, "TASK": 2.85, "r²SCAN": 2.61}], "agreement": {"margin": 0.05, "HISS against HSE06": {"on_each_member's_sign": {"agree": 2, "disagree": 0}, "on_each_pair's_order": {"agree": 1, "disagree": 0}, "mean_difference": 0.52, "mean_absolute_difference_as_percent_of_the_mean_size": 16.6, "mean_absolute_difference_in_changes_between_members_as_percent_of_their_mean_size": 7.7}, "TASK against HSE06": {"on_each_member's_sign": {"agree": 2, "disagree": 0}, "on_each_pair's_order": {"agree": 1, "disagree": 0}, "mean_difference": -0.43, "mean_absolute_difference_as_percent_of_the_mean_size": 13.7, "mean_absolute_difference_in_changes_between_members_as_percent_of_their_mean_size": 7.7}, "r²SCAN against HSE06": {"on_each_member's_sign": {"agree": 2, "disagree": 0}, "on_each_pair's_order": {"agree": 1, "disagree": 0}, "mean_difference": -0.665, "mean_absolute_difference_as_percent_of_the_mean_size": 21.2, "mean_absolute_difference_in_changes_between_members_as_percent_of_their_mean_size": 3.8}}}, {"quantity": "the level 0/−1, in eV over the valence edge that each member names", "methods_and_checks": [{"for": ["0%: a vacancy of N, 6.2 Å into the GaN from interface 2, the N face, (000-1), of GaN under Al₂O₃ (at N64, which was bonded to four Ga), from the valence edge of GaN"], "about": "Plane-wave PAW DFT, with waves that fade out about a cutoff of 510 eV and end at 561, the one k-point (¼, ¼, ¼) and 0.01 eV of Gaussian smearing. The meta-GGA r²SCAN and the screened hybrid HSE06 each relaxed all the atoms, at a fixed lattice. Each cell is a periodic stack of 200 to 350 atoms or so, and a charge's images are corrected for in a model of layered dielectrics. Each charge has the lowest form that a search found near that site with the charge kept at the defect. Where a level lies outside the stack's gap, one of its charges is only metastable, and may lie several eV over a form that gives its carrier to the bands. A layer's band edges are calculated apart, in the same functional on a k-mesh, and lined up by the potential at its inner atoms. They are the bulk material's, and lack a thin layer's confinement, though a monolayer's are those of the lone sheet. A crystal's have r²SCAN's shift from spin–orbit coupling, which nothing else has, and a glass's lie in the tails of its bands. Against 10 measured levels of dangling bonds at Si and SiC under SiO₂, HSE06 was 0.58 eV off on average (28% of the gap). That failed our check, as it did no better between like cases than predicting no change. On Si its +1/0 levels were on average 0.31 eV too low (28%), and its 0/−1 levels 0.13 eV too high (12%). On SiC those of a C adatom over a second-layer C, which may not be the measured centre, were 2.01 eV too high (62%). On the hollow site, which was tried afterwards, its +1/0 level was 0.43 eV too low (13%), and its 0/−1 level 0.92 eV too high (28%). Against 46 measured levels of main-group defects in bulk crystals, placed in the middle of such stacks' channels, HSE06 gave a value for 43, and was 0.13 eV off on average (7% of the gap). That missed our marks, but beat predicting no change between like cases. Against 24 measured levels of transition metals placed likewise, HSE06 was 0.18 eV off on average (13% of the gap). That passed our check. Against 9 measured levels in insulators, which are less surely assigned, HSE06 gave a value for 7, and was 0.54 eV off on average (8% of the insulator's calculated gap), mostly too low. That missed our marks, but beat predicting no change between like cases. Against 36 measured valence offsets at insulators, HSE06 was 0.73 eV off on average (36% of their size), mostly too low. That missed our marks, but beat predicting no change between like cases. HSE06's isotropic hyperfine couplings were a median of 22% from 9 measured ones. That missed our marks, but beat predicting no change between like cases. On Al₂O₃ on GaN(0001): The disorder of so small a cell leaves a built-in field of about 0.9 V/nm in the film, in HSE06, which shifts its levels with depth. The Al₂O₃ has partly ordered, following the crystal, with its O in five planes, so it is no true glass, though its band edges are taken as the glass's."}, {"for": ["25%: a vacancy of N, 6.1 Å into the Al₀.₂₅Ga₀.₇₅N from interface 2, the N face, (000-1), of Al₀.₂₅Ga₀.₇₅N under Al₂O₃ (at N64, which was bonded to three Ga and one Al), from the valence edge of Al₀.₂₅Ga₀.₇₅N"], "about": "Plane-wave PAW DFT, with waves that fade out about a cutoff of 510 eV and end at 561, the one k-point (¼, ¼, ¼) and 0.01 eV of Gaussian smearing. The meta-GGA r²SCAN and the screened hybrid HSE06 each relaxed all the atoms, at a fixed lattice. Each cell is a periodic stack of 200 to 350 atoms or so, and a charge's images are corrected for in a model of layered dielectrics. Each charge has the lowest form that a search found near that site with the charge kept at the defect. Where a level lies outside the stack's gap, one of its charges is only metastable, and may lie several eV over a form that gives its carrier to the bands. A layer's band edges are calculated apart, in the same functional on a k-mesh, and lined up by the potential at its inner atoms. They are the bulk material's, and lack a thin layer's confinement, though a monolayer's are those of the lone sheet. A crystal's have r²SCAN's shift from spin–orbit coupling, which nothing else has, and a glass's lie in the tails of its bands. Against 10 measured levels of dangling bonds at Si and SiC under SiO₂, HSE06 was 0.58 eV off on average (28% of the gap). That failed our check, as it did no better between like cases than predicting no change. On Si its +1/0 levels were on average 0.31 eV too low (28%), and its 0/−1 levels 0.13 eV too high (12%). On SiC those of a C adatom over a second-layer C, which may not be the measured centre, were 2.01 eV too high (62%). On the hollow site, which was tried afterwards, its +1/0 level was 0.43 eV too low (13%), and its 0/−1 level 0.92 eV too high (28%). Against 46 measured levels of main-group defects in bulk crystals, placed in the middle of such stacks' channels, HSE06 gave a value for 43, and was 0.13 eV off on average (7% of the gap). That missed our marks, but beat predicting no change between like cases. Against 24 measured levels of transition metals placed likewise, HSE06 was 0.18 eV off on average (13% of the gap). That passed our check. Against 9 measured levels in insulators, which are less surely assigned, HSE06 gave a value for 7, and was 0.54 eV off on average (8% of the insulator's calculated gap), mostly too low. That missed our marks, but beat predicting no change between like cases. Against 36 measured valence offsets at insulators, HSE06 was 0.73 eV off on average (36% of their size), mostly too low. That missed our marks, but beat predicting no change between like cases. HSE06's isotropic hyperfine couplings were a median of 22% from 9 measured ones. That missed our marks, but beat predicting no change between like cases. On Al₂O₃ on Al₀.₂₅Ga₀.₇₅N(0001): The disorder of so small a cell leaves a built-in field of about 0.6 V/nm in the film, in HSE06, which shifts its levels with depth. The Al₂O₃ has partly ordered, following the crystal, with its O in five planes, so it is no true glass, though its band edges are taken as the glass's."}], "members": [{"member": "0%: a vacancy of N, 6.2 Å into the GaN from interface 2, the N face, (000-1), of GaN under Al₂O₃ (at N64, which was bonded to four Ga), from the valence edge of GaN", "HSE06": 3.11, "HISS": 3.61, "TASK": 2.66, "r²SCAN": 2.52}, {"member": "25%: a vacancy of N, 6.1 Å into the Al₀.₂₅Ga₀.₇₅N from interface 2, the N face, (000-1), of Al₀.₂₅Ga₀.₇₅N under Al₂O₃ (at N64, which was bonded to three Ga and one Al), from the valence edge of Al₀.₂₅Ga₀.₇₅N", "HSE06": 3.46, "HISS": 4.01, "TASK": 3.08, "r²SCAN": 2.9}], "agreement": {"margin": 0.05, "HISS against HSE06": {"on_each_member's_sign": {"agree": 2, "disagree": 0}, "on_each_pair's_order": {"agree": 1, "disagree": 0}, "mean_difference": 0.525, "mean_absolute_difference_as_percent_of_the_mean_size": 16.0, "mean_absolute_difference_in_changes_between_members_as_percent_of_their_mean_size": 14.3}, "TASK against HSE06": {"on_each_member's_sign": {"agree": 2, "disagree": 0}, "on_each_pair's_order": {"agree": 1, "disagree": 0}, "mean_difference": -0.415, "mean_absolute_difference_as_percent_of_the_mean_size": 12.6, "mean_absolute_difference_in_changes_between_members_as_percent_of_their_mean_size": 20.0}, "r²SCAN against HSE06": {"on_each_member's_sign": {"agree": 2, "disagree": 0}, "on_each_pair's_order": {"agree": 1, "disagree": 0}, "mean_difference": -0.575, "mean_absolute_difference_as_percent_of_the_mean_size": 17.5, "mean_absolute_difference_in_changes_between_members_as_percent_of_their_mean_size": 8.6}}}, {"quantity": "the formation energy of charge +3, in eV, with atoms exchanged with their elements and the Fermi level at the valence edge that each member names", "methods_and_checks": [{"for": ["0%: a vacancy of N, 6.2 Å into the GaN from interface 2, the N face, (000-1), of GaN under Al₂O₃ (at N64, which was bonded to four Ga), from the valence edge of GaN"], "about": "Plane-wave PAW DFT, with waves that fade out about a cutoff of 510 eV and end at 561, the one k-point (¼, ¼, ¼) and 0.01 eV of Gaussian smearing. The meta-GGA r²SCAN and the screened hybrid HSE06 each relaxed all the atoms, at a fixed lattice. Each cell is a periodic stack of 200 to 350 atoms or so, and a charge's images are corrected for in a model of layered dielectrics. Each charge has the lowest form that a search found near that site with the charge kept at the defect. Where a level lies outside the stack's gap, one of its charges is only metastable, and may lie several eV over a form that gives its carrier to the bands. A layer's band edges are calculated apart, in the same functional on a k-mesh, and lined up by the potential at its inner atoms. They are the bulk material's, and lack a thin layer's confinement, though a monolayer's are those of the lone sheet. A crystal's have r²SCAN's shift from spin–orbit coupling, which nothing else has, and a glass's lie in the tails of its bands. Against 10 measured levels of dangling bonds at Si and SiC under SiO₂, HSE06 was 0.58 eV off on average (28% of the gap). That failed our check, as it did no better between like cases than predicting no change. On Si its +1/0 levels were on average 0.31 eV too low (28%), and its 0/−1 levels 0.13 eV too high (12%). On SiC those of a C adatom over a second-layer C, which may not be the measured centre, were 2.01 eV too high (62%). On the hollow site, which was tried afterwards, its +1/0 level was 0.43 eV too low (13%), and its 0/−1 level 0.92 eV too high (28%). Against 46 measured levels of main-group defects in bulk crystals, placed in the middle of such stacks' channels, HSE06 gave a value for 43, and was 0.13 eV off on average (7% of the gap). That missed our marks, but beat predicting no change between like cases. Against 24 measured levels of transition metals placed likewise, HSE06 was 0.18 eV off on average (13% of the gap). That passed our check. Against 9 measured levels in insulators, which are less surely assigned, HSE06 gave a value for 7, and was 0.54 eV off on average (8% of the insulator's calculated gap), mostly too low. That missed our marks, but beat predicting no change between like cases. Against 36 measured valence offsets at insulators, HSE06 was 0.73 eV off on average (36% of their size), mostly too low. That missed our marks, but beat predicting no change between like cases. HSE06's isotropic hyperfine couplings were a median of 22% from 9 measured ones. That missed our marks, but beat predicting no change between like cases. On Al₂O₃ on GaN(0001): The disorder of so small a cell leaves a built-in field of about 0.9 V/nm in the film, in HSE06, which shifts its levels with depth. The Al₂O₃ has partly ordered, following the crystal, with its O in five planes, so it is no true glass, though its band edges are taken as the glass's."}, {"for": ["25%: a vacancy of N, 6.1 Å into the Al₀.₂₅Ga₀.₇₅N from interface 2, the N face, (000-1), of Al₀.₂₅Ga₀.₇₅N under Al₂O₃ (at N64, which was bonded to three Ga and one Al), from the valence edge of Al₀.₂₅Ga₀.₇₅N"], "about": "Plane-wave PAW DFT, with waves that fade out about a cutoff of 510 eV and end at 561, the one k-point (¼, ¼, ¼) and 0.01 eV of Gaussian smearing. The meta-GGA r²SCAN and the screened hybrid HSE06 each relaxed all the atoms, at a fixed lattice. Each cell is a periodic stack of 200 to 350 atoms or so, and a charge's images are corrected for in a model of layered dielectrics. Each charge has the lowest form that a search found near that site with the charge kept at the defect. Where a level lies outside the stack's gap, one of its charges is only metastable, and may lie several eV over a form that gives its carrier to the bands. A layer's band edges are calculated apart, in the same functional on a k-mesh, and lined up by the potential at its inner atoms. They are the bulk material's, and lack a thin layer's confinement, though a monolayer's are those of the lone sheet. A crystal's have r²SCAN's shift from spin–orbit coupling, which nothing else has, and a glass's lie in the tails of its bands. Against 10 measured levels of dangling bonds at Si and SiC under SiO₂, HSE06 was 0.58 eV off on average (28% of the gap). That failed our check, as it did no better between like cases than predicting no change. On Si its +1/0 levels were on average 0.31 eV too low (28%), and its 0/−1 levels 0.13 eV too high (12%). On SiC those of a C adatom over a second-layer C, which may not be the measured centre, were 2.01 eV too high (62%). On the hollow site, which was tried afterwards, its +1/0 level was 0.43 eV too low (13%), and its 0/−1 level 0.92 eV too high (28%). Against 46 measured levels of main-group defects in bulk crystals, placed in the middle of such stacks' channels, HSE06 gave a value for 43, and was 0.13 eV off on average (7% of the gap). That missed our marks, but beat predicting no change between like cases. Against 24 measured levels of transition metals placed likewise, HSE06 was 0.18 eV off on average (13% of the gap). That passed our check. Against 9 measured levels in insulators, which are less surely assigned, HSE06 gave a value for 7, and was 0.54 eV off on average (8% of the insulator's calculated gap), mostly too low. That missed our marks, but beat predicting no change between like cases. Against 36 measured valence offsets at insulators, HSE06 was 0.73 eV off on average (36% of their size), mostly too low. That missed our marks, but beat predicting no change between like cases. HSE06's isotropic hyperfine couplings were a median of 22% from 9 measured ones. That missed our marks, but beat predicting no change between like cases. On Al₂O₃ on Al₀.₂₅Ga₀.₇₅N(0001): The disorder of so small a cell leaves a built-in field of about 0.6 V/nm in the film, in HSE06, which shifts its levels with depth. The Al₂O₃ has partly ordered, following the crystal, with its O in five planes, so it is no true glass, though its band edges are taken as the glass's."}], "members": [{"member": "0%: a vacancy of N, 6.2 Å into the GaN from interface 2, the N face, (000-1), of GaN under Al₂O₃ (at N64, which was bonded to four Ga), from the valence edge of GaN", "HSE06": 0.34, "HISS": -0.43, "r²SCAN": 2.19}, {"member": "25%: a vacancy of N, 6.1 Å into the Al₀.₂₅Ga₀.₇₅N from interface 2, the N face, (000-1), of Al₀.₂₅Ga₀.₇₅N under Al₂O₃ (at N64, which was bonded to three Ga and one Al), from the valence edge of Al₀.₂₅Ga₀.₇₅N", "HSE06": -0.05, "HISS": -0.97, "r²SCAN": 1.9}], "agreement": {"margin": 0.05, "all methods": {"on_each_member's_sign": {"agree": 0, "disagree": 2}, "on_each_pair's_order": {"agree": 1, "disagree": 0}}, "HISS against HSE06": {"on_each_member's_sign": {"agree": 0, "disagree": 1, "too_close_to_tell": 1}, "on_each_pair's_order": {"agree": 1, "disagree": 0}, "mean_difference": -0.845, "mean_absolute_difference_as_percent_of_the_mean_size": 433.3, "mean_absolute_difference_in_changes_between_members_as_percent_of_their_mean_size": 38.5}, "r²SCAN against HSE06": {"on_each_member's_sign": {"agree": 1, "disagree": 0, "too_close_to_tell": 1}, "on_each_pair's_order": {"agree": 1, "disagree": 0}, "mean_difference": 1.9, "mean_absolute_difference_as_percent_of_the_mean_size": 974.4, "mean_absolute_difference_in_changes_between_members_as_percent_of_their_mean_size": 25.6}}}, {"quantity": "the formation energy of charge +2, in eV, with atoms exchanged with their elements and the Fermi level at the valence edge that each member names", "methods_and_checks": [{"for": ["0%: a vacancy of N, 6.2 Å into the GaN from interface 2, the N face, (000-1), of GaN under Al₂O₃ (at N64, which was bonded to four Ga), from the valence edge of GaN"], "about": "Plane-wave PAW DFT, with waves that fade out about a cutoff of 510 eV and end at 561, the one k-point (¼, ¼, ¼) and 0.01 eV of Gaussian smearing. The meta-GGA r²SCAN and the screened hybrid HSE06 each relaxed all the atoms, at a fixed lattice. Each cell is a periodic stack of 200 to 350 atoms or so, and a charge's images are corrected for in a model of layered dielectrics. Each charge has the lowest form that a search found near that site with the charge kept at the defect. Where a level lies outside the stack's gap, one of its charges is only metastable, and may lie several eV over a form that gives its carrier to the bands. A layer's band edges are calculated apart, in the same functional on a k-mesh, and lined up by the potential at its inner atoms. They are the bulk material's, and lack a thin layer's confinement, though a monolayer's are those of the lone sheet. A crystal's have r²SCAN's shift from spin–orbit coupling, which nothing else has, and a glass's lie in the tails of its bands. Against 10 measured levels of dangling bonds at Si and SiC under SiO₂, HSE06 was 0.58 eV off on average (28% of the gap). That failed our check, as it did no better between like cases than predicting no change. On Si its +1/0 levels were on average 0.31 eV too low (28%), and its 0/−1 levels 0.13 eV too high (12%). On SiC those of a C adatom over a second-layer C, which may not be the measured centre, were 2.01 eV too high (62%). On the hollow site, which was tried afterwards, its +1/0 level was 0.43 eV too low (13%), and its 0/−1 level 0.92 eV too high (28%). Against 46 measured levels of main-group defects in bulk crystals, placed in the middle of such stacks' channels, HSE06 gave a value for 43, and was 0.13 eV off on average (7% of the gap). That missed our marks, but beat predicting no change between like cases. Against 24 measured levels of transition metals placed likewise, HSE06 was 0.18 eV off on average (13% of the gap). That passed our check. Against 9 measured levels in insulators, which are less surely assigned, HSE06 gave a value for 7, and was 0.54 eV off on average (8% of the insulator's calculated gap), mostly too low. That missed our marks, but beat predicting no change between like cases. Against 36 measured valence offsets at insulators, HSE06 was 0.73 eV off on average (36% of their size), mostly too low. That missed our marks, but beat predicting no change between like cases. HSE06's isotropic hyperfine couplings were a median of 22% from 9 measured ones. That missed our marks, but beat predicting no change between like cases. On Al₂O₃ on GaN(0001): The disorder of so small a cell leaves a built-in field of about 0.9 V/nm in the film, in HSE06, which shifts its levels with depth. The Al₂O₃ has partly ordered, following the crystal, with its O in five planes, so it is no true glass, though its band edges are taken as the glass's."}, {"for": ["25%: a vacancy of N, 6.1 Å into the Al₀.₂₅Ga₀.₇₅N from interface 2, the N face, (000-1), of Al₀.₂₅Ga₀.₇₅N under Al₂O₃ (at N64, which was bonded to three Ga and one Al), from the valence edge of Al₀.₂₅Ga₀.₇₅N"], "about": "Plane-wave PAW DFT, with waves that fade out about a cutoff of 510 eV and end at 561, the one k-point (¼, ¼, ¼) and 0.01 eV of Gaussian smearing. The meta-GGA r²SCAN and the screened hybrid HSE06 each relaxed all the atoms, at a fixed lattice. Each cell is a periodic stack of 200 to 350 atoms or so, and a charge's images are corrected for in a model of layered dielectrics. Each charge has the lowest form that a search found near that site with the charge kept at the defect. Where a level lies outside the stack's gap, one of its charges is only metastable, and may lie several eV over a form that gives its carrier to the bands. A layer's band edges are calculated apart, in the same functional on a k-mesh, and lined up by the potential at its inner atoms. They are the bulk material's, and lack a thin layer's confinement, though a monolayer's are those of the lone sheet. A crystal's have r²SCAN's shift from spin–orbit coupling, which nothing else has, and a glass's lie in the tails of its bands. Against 10 measured levels of dangling bonds at Si and SiC under SiO₂, HSE06 was 0.58 eV off on average (28% of the gap). That failed our check, as it did no better between like cases than predicting no change. On Si its +1/0 levels were on average 0.31 eV too low (28%), and its 0/−1 levels 0.13 eV too high (12%). On SiC those of a C adatom over a second-layer C, which may not be the measured centre, were 2.01 eV too high (62%). On the hollow site, which was tried afterwards, its +1/0 level was 0.43 eV too low (13%), and its 0/−1 level 0.92 eV too high (28%). Against 46 measured levels of main-group defects in bulk crystals, placed in the middle of such stacks' channels, HSE06 gave a value for 43, and was 0.13 eV off on average (7% of the gap). That missed our marks, but beat predicting no change between like cases. Against 24 measured levels of transition metals placed likewise, HSE06 was 0.18 eV off on average (13% of the gap). That passed our check. Against 9 measured levels in insulators, which are less surely assigned, HSE06 gave a value for 7, and was 0.54 eV off on average (8% of the insulator's calculated gap), mostly too low. That missed our marks, but beat predicting no change between like cases. Against 36 measured valence offsets at insulators, HSE06 was 0.73 eV off on average (36% of their size), mostly too low. That missed our marks, but beat predicting no change between like cases. HSE06's isotropic hyperfine couplings were a median of 22% from 9 measured ones. That missed our marks, but beat predicting no change between like cases. On Al₂O₃ on Al₀.₂₅Ga₀.₇₅N(0001): The disorder of so small a cell leaves a built-in field of about 0.6 V/nm in the film, in HSE06, which shifts its levels with depth. The Al₂O₃ has partly ordered, following the crystal, with its O in five planes, so it is no true glass, though its band edges are taken as the glass's."}], "members": [{"member": "0%: a vacancy of N, 6.2 Å into the GaN from interface 2, the N face, (000-1), of GaN under Al₂O₃ (at N64, which was bonded to four Ga), from the valence edge of GaN", "HSE06": 0.77, "HISS": 0.38, "r²SCAN": 2.04}, {"member": "25%: a vacancy of N, 6.1 Å into the Al₀.₂₅Ga₀.₇₅N from interface 2, the N face, (000-1), of Al₀.₂₅Ga₀.₇₅N under Al₂O₃ (at N64, which was bonded to three Ga and one Al), from the valence edge of Al₀.₂₅Ga₀.₇₅N", "HSE06": 0.74, "HISS": 0.26, "r²SCAN": 2.06}], "agreement": {"margin": 0.05, "all methods": {"on_each_member's_sign": {"agree": 2, "disagree": 0}, "on_each_pair's_order": {"agree": 0, "disagree": 0, "too_close_to_tell": 1}}, "HISS against HSE06": {"on_each_member's_sign": {"agree": 2, "disagree": 0}, "on_each_pair's_order": {"agree": 0, "disagree": 0, "too_close_to_tell": 1}, "mean_difference": -0.435, "mean_absolute_difference_as_percent_of_the_mean_size": 57.6, "mean_absolute_difference_in_changes_between_members_as_percent_of_their_mean_size": null}, "r²SCAN against HSE06": {"on_each_member's_sign": {"agree": 2, "disagree": 0}, "on_each_pair's_order": {"agree": 0, "disagree": 0, "too_close_to_tell": 1}, "mean_difference": 1.29, "mean_absolute_difference_as_percent_of_the_mean_size": 171.5, "mean_absolute_difference_in_changes_between_members_as_percent_of_their_mean_size": null}}}, {"quantity": "the formation energy of charge +1, in eV, with atoms exchanged with their elements and the Fermi level at the valence edge that each member names", "methods_and_checks": [{"for": ["0%: a vacancy of N, 6.2 Å into the GaN from interface 2, the N face, (000-1), of GaN under Al₂O₃ (at N64, which was bonded to four Ga), from the valence edge of GaN"], "about": "Plane-wave PAW DFT, with waves that fade out about a cutoff of 510 eV and end at 561, the one k-point (¼, ¼, ¼) and 0.01 eV of Gaussian smearing. The meta-GGA r²SCAN and the screened hybrid HSE06 each relaxed all the atoms, at a fixed lattice. Each cell is a periodic stack of 200 to 350 atoms or so, and a charge's images are corrected for in a model of layered dielectrics. Each charge has the lowest form that a search found near that site with the charge kept at the defect. Where a level lies outside the stack's gap, one of its charges is only metastable, and may lie several eV over a form that gives its carrier to the bands. A layer's band edges are calculated apart, in the same functional on a k-mesh, and lined up by the potential at its inner atoms. They are the bulk material's, and lack a thin layer's confinement, though a monolayer's are those of the lone sheet. A crystal's have r²SCAN's shift from spin–orbit coupling, which nothing else has, and a glass's lie in the tails of its bands. Against 10 measured levels of dangling bonds at Si and SiC under SiO₂, HSE06 was 0.58 eV off on average (28% of the gap). That failed our check, as it did no better between like cases than predicting no change. On Si its +1/0 levels were on average 0.31 eV too low (28%), and its 0/−1 levels 0.13 eV too high (12%). On SiC those of a C adatom over a second-layer C, which may not be the measured centre, were 2.01 eV too high (62%). On the hollow site, which was tried afterwards, its +1/0 level was 0.43 eV too low (13%), and its 0/−1 level 0.92 eV too high (28%). Against 46 measured levels of main-group defects in bulk crystals, placed in the middle of such stacks' channels, HSE06 gave a value for 43, and was 0.13 eV off on average (7% of the gap). That missed our marks, but beat predicting no change between like cases. Against 24 measured levels of transition metals placed likewise, HSE06 was 0.18 eV off on average (13% of the gap). That passed our check. Against 9 measured levels in insulators, which are less surely assigned, HSE06 gave a value for 7, and was 0.54 eV off on average (8% of the insulator's calculated gap), mostly too low. That missed our marks, but beat predicting no change between like cases. Against 36 measured valence offsets at insulators, HSE06 was 0.73 eV off on average (36% of their size), mostly too low. That missed our marks, but beat predicting no change between like cases. HSE06's isotropic hyperfine couplings were a median of 22% from 9 measured ones. That missed our marks, but beat predicting no change between like cases. On Al₂O₃ on GaN(0001): The disorder of so small a cell leaves a built-in field of about 0.9 V/nm in the film, in HSE06, which shifts its levels with depth. The Al₂O₃ has partly ordered, following the crystal, with its O in five planes, so it is no true glass, though its band edges are taken as the glass's."}, {"for": ["25%: a vacancy of N, 6.1 Å into the Al₀.₂₅Ga₀.₇₅N from interface 2, the N face, (000-1), of Al₀.₂₅Ga₀.₇₅N under Al₂O₃ (at N64, which was bonded to three Ga and one Al), from the valence edge of Al₀.₂₅Ga₀.₇₅N"], "about": "Plane-wave PAW DFT, with waves that fade out about a cutoff of 510 eV and end at 561, the one k-point (¼, ¼, ¼) and 0.01 eV of Gaussian smearing. The meta-GGA r²SCAN and the screened hybrid HSE06 each relaxed all the atoms, at a fixed lattice. Each cell is a periodic stack of 200 to 350 atoms or so, and a charge's images are corrected for in a model of layered dielectrics. Each charge has the lowest form that a search found near that site with the charge kept at the defect. Where a level lies outside the stack's gap, one of its charges is only metastable, and may lie several eV over a form that gives its carrier to the bands. A layer's band edges are calculated apart, in the same functional on a k-mesh, and lined up by the potential at its inner atoms. They are the bulk material's, and lack a thin layer's confinement, though a monolayer's are those of the lone sheet. A crystal's have r²SCAN's shift from spin–orbit coupling, which nothing else has, and a glass's lie in the tails of its bands. Against 10 measured levels of dangling bonds at Si and SiC under SiO₂, HSE06 was 0.58 eV off on average (28% of the gap). That failed our check, as it did no better between like cases than predicting no change. On Si its +1/0 levels were on average 0.31 eV too low (28%), and its 0/−1 levels 0.13 eV too high (12%). On SiC those of a C adatom over a second-layer C, which may not be the measured centre, were 2.01 eV too high (62%). On the hollow site, which was tried afterwards, its +1/0 level was 0.43 eV too low (13%), and its 0/−1 level 0.92 eV too high (28%). Against 46 measured levels of main-group defects in bulk crystals, placed in the middle of such stacks' channels, HSE06 gave a value for 43, and was 0.13 eV off on average (7% of the gap). That missed our marks, but beat predicting no change between like cases. Against 24 measured levels of transition metals placed likewise, HSE06 was 0.18 eV off on average (13% of the gap). That passed our check. Against 9 measured levels in insulators, which are less surely assigned, HSE06 gave a value for 7, and was 0.54 eV off on average (8% of the insulator's calculated gap), mostly too low. That missed our marks, but beat predicting no change between like cases. Against 36 measured valence offsets at insulators, HSE06 was 0.73 eV off on average (36% of their size), mostly too low. That missed our marks, but beat predicting no change between like cases. HSE06's isotropic hyperfine couplings were a median of 22% from 9 measured ones. That missed our marks, but beat predicting no change between like cases. On Al₂O₃ on Al₀.₂₅Ga₀.₇₅N(0001): The disorder of so small a cell leaves a built-in field of about 0.6 V/nm in the film, in HSE06, which shifts its levels with depth. The Al₂O₃ has partly ordered, following the crystal, with its O in five planes, so it is no true glass, though its band edges are taken as the glass's."}], "members": [{"member": "0%: a vacancy of N, 6.2 Å into the GaN from interface 2, the N face, (000-1), of GaN under Al₂O₃ (at N64, which was bonded to four Ga), from the valence edge of GaN", "HSE06": 1.12, "HISS": 1.14, "r²SCAN": 1.88}, {"member": "25%: a vacancy of N, 6.1 Å into the Al₀.₂₅Ga₀.₇₅N from interface 2, the N face, (000-1), of Al₀.₂₅Ga₀.₇₅N under Al₂O₃ (at N64, which was bonded to three Ga and one Al), from the valence edge of Al₀.₂₅Ga₀.₇₅N", "HSE06": 1.33, "HISS": 1.3, "r²SCAN": 2.11}], "agreement": {"margin": 0.05, "all methods": {"on_each_member's_sign": {"agree": 2, "disagree": 0}, "on_each_pair's_order": {"agree": 1, "disagree": 0}}, "HISS against HSE06": {"on_each_member's_sign": {"agree": 2, "disagree": 0}, "on_each_pair's_order": {"agree": 1, "disagree": 0}, "mean_difference": -0.005, "mean_absolute_difference_as_percent_of_the_mean_size": 2.0, "mean_absolute_difference_in_changes_between_members_as_percent_of_their_mean_size": 23.8}, "r²SCAN against HSE06": {"on_each_member's_sign": {"agree": 2, "disagree": 0}, "on_each_pair's_order": {"agree": 1, "disagree": 0}, "mean_difference": 0.77, "mean_absolute_difference_as_percent_of_the_mean_size": 62.9, "mean_absolute_difference_in_changes_between_members_as_percent_of_their_mean_size": 9.5}}}, {"quantity": "the formation energy of charge 0, in eV, with atoms exchanged with their elements", "methods_and_checks": [{"for": ["0%: a vacancy of N, 6.2 Å into the GaN from interface 2, the N face, (000-1), of GaN under Al₂O₃ (at N64, which was bonded to four Ga), from the valence edge of GaN"], "about": "Plane-wave PAW DFT, with waves that fade out about a cutoff of 510 eV and end at 561, the one k-point (¼, ¼, ¼) and 0.01 eV of Gaussian smearing. The meta-GGA r²SCAN and the screened hybrid HSE06 each relaxed all the atoms, at a fixed lattice. Each cell is a periodic stack of 200 to 350 atoms or so, and a charge's images are corrected for in a model of layered dielectrics. Each charge has the lowest form that a search found near that site with the charge kept at the defect. Where a level lies outside the stack's gap, one of its charges is only metastable, and may lie several eV over a form that gives its carrier to the bands. A layer's band edges are calculated apart, in the same functional on a k-mesh, and lined up by the potential at its inner atoms. They are the bulk material's, and lack a thin layer's confinement, though a monolayer's are those of the lone sheet. A crystal's have r²SCAN's shift from spin–orbit coupling, which nothing else has, and a glass's lie in the tails of its bands. Against 10 measured levels of dangling bonds at Si and SiC under SiO₂, HSE06 was 0.58 eV off on average (28% of the gap). That failed our check, as it did no better between like cases than predicting no change. On Si its +1/0 levels were on average 0.31 eV too low (28%), and its 0/−1 levels 0.13 eV too high (12%). On SiC those of a C adatom over a second-layer C, which may not be the measured centre, were 2.01 eV too high (62%). On the hollow site, which was tried afterwards, its +1/0 level was 0.43 eV too low (13%), and its 0/−1 level 0.92 eV too high (28%). Against 46 measured levels of main-group defects in bulk crystals, placed in the middle of such stacks' channels, HSE06 gave a value for 43, and was 0.13 eV off on average (7% of the gap). That missed our marks, but beat predicting no change between like cases. Against 24 measured levels of transition metals placed likewise, HSE06 was 0.18 eV off on average (13% of the gap). That passed our check. Against 9 measured levels in insulators, which are less surely assigned, HSE06 gave a value for 7, and was 0.54 eV off on average (8% of the insulator's calculated gap), mostly too low. That missed our marks, but beat predicting no change between like cases. Against 36 measured valence offsets at insulators, HSE06 was 0.73 eV off on average (36% of their size), mostly too low. That missed our marks, but beat predicting no change between like cases. HSE06's isotropic hyperfine couplings were a median of 22% from 9 measured ones. That missed our marks, but beat predicting no change between like cases. On Al₂O₃ on GaN(0001): The disorder of so small a cell leaves a built-in field of about 0.9 V/nm in the film, in HSE06, which shifts its levels with depth. The Al₂O₃ has partly ordered, following the crystal, with its O in five planes, so it is no true glass, though its band edges are taken as the glass's."}, {"for": ["25%: a vacancy of N, 6.1 Å into the Al₀.₂₅Ga₀.₇₅N from interface 2, the N face, (000-1), of Al₀.₂₅Ga₀.₇₅N under Al₂O₃ (at N64, which was bonded to three Ga and one Al), from the valence edge of Al₀.₂₅Ga₀.₇₅N"], "about": "Plane-wave PAW DFT, with waves that fade out about a cutoff of 510 eV and end at 561, the one k-point (¼, ¼, ¼) and 0.01 eV of Gaussian smearing. The meta-GGA r²SCAN and the screened hybrid HSE06 each relaxed all the atoms, at a fixed lattice. Each cell is a periodic stack of 200 to 350 atoms or so, and a charge's images are corrected for in a model of layered dielectrics. Each charge has the lowest form that a search found near that site with the charge kept at the defect. Where a level lies outside the stack's gap, one of its charges is only metastable, and may lie several eV over a form that gives its carrier to the bands. A layer's band edges are calculated apart, in the same functional on a k-mesh, and lined up by the potential at its inner atoms. They are the bulk material's, and lack a thin layer's confinement, though a monolayer's are those of the lone sheet. A crystal's have r²SCAN's shift from spin–orbit coupling, which nothing else has, and a glass's lie in the tails of its bands. Against 10 measured levels of dangling bonds at Si and SiC under SiO₂, HSE06 was 0.58 eV off on average (28% of the gap). That failed our check, as it did no better between like cases than predicting no change. On Si its +1/0 levels were on average 0.31 eV too low (28%), and its 0/−1 levels 0.13 eV too high (12%). On SiC those of a C adatom over a second-layer C, which may not be the measured centre, were 2.01 eV too high (62%). On the hollow site, which was tried afterwards, its +1/0 level was 0.43 eV too low (13%), and its 0/−1 level 0.92 eV too high (28%). Against 46 measured levels of main-group defects in bulk crystals, placed in the middle of such stacks' channels, HSE06 gave a value for 43, and was 0.13 eV off on average (7% of the gap). That missed our marks, but beat predicting no change between like cases. Against 24 measured levels of transition metals placed likewise, HSE06 was 0.18 eV off on average (13% of the gap). That passed our check. Against 9 measured levels in insulators, which are less surely assigned, HSE06 gave a value for 7, and was 0.54 eV off on average (8% of the insulator's calculated gap), mostly too low. That missed our marks, but beat predicting no change between like cases. Against 36 measured valence offsets at insulators, HSE06 was 0.73 eV off on average (36% of their size), mostly too low. That missed our marks, but beat predicting no change between like cases. HSE06's isotropic hyperfine couplings were a median of 22% from 9 measured ones. That missed our marks, but beat predicting no change between like cases. On Al₂O₃ on Al₀.₂₅Ga₀.₇₅N(0001): The disorder of so small a cell leaves a built-in field of about 0.6 V/nm in the film, in HSE06, which shifts its levels with depth. The Al₂O₃ has partly ordered, following the crystal, with its O in five planes, so it is no true glass, though its band edges are taken as the glass's."}], "members": [{"member": "0%: a vacancy of N, 6.2 Å into the GaN from interface 2, the N face, (000-1), of GaN under Al₂O₃ (at N64, which was bonded to four Ga), from the valence edge of GaN", "HSE06": 4.13, "HISS": 4.67, "r²SCAN": 4.22}, {"member": "25%: a vacancy of N, 6.1 Å into the Al₀.₂₅Ga₀.₇₅N from interface 2, the N face, (000-1), of Al₀.₂₅Ga₀.₇₅N under Al₂O₃ (at N64, which was bonded to three Ga and one Al), from the valence edge of Al₀.₂₅Ga₀.₇₅N", "HSE06": 4.6, "HISS": 5.11, "r²SCAN": 4.72}], "agreement": {"margin": 0.05, "all methods": {"on_each_member's_sign": {"agree": 2, "disagree": 0}, "on_each_pair's_order": {"agree": 1, "disagree": 0}}, "HISS against HSE06": {"on_each_member's_sign": {"agree": 2, "disagree": 0}, "on_each_pair's_order": {"agree": 1, "disagree": 0}, "mean_difference": 0.525, "mean_absolute_difference_as_percent_of_the_mean_size": 12.0, "mean_absolute_difference_in_changes_between_members_as_percent_of_their_mean_size": 6.4}, "r²SCAN against HSE06": {"on_each_member's_sign": {"agree": 2, "disagree": 0}, "on_each_pair's_order": {"agree": 1, "disagree": 0}, "mean_difference": 0.105, "mean_absolute_difference_as_percent_of_the_mean_size": 2.4, "mean_absolute_difference_in_changes_between_members_as_percent_of_their_mean_size": 6.4}}}, {"quantity": "the formation energy of charge −1, in eV, with atoms exchanged with their elements and the Fermi level at the valence edge that each member names", "methods_and_checks": [{"for": ["0%: a vacancy of N, 6.2 Å into the GaN from interface 2, the N face, (000-1), of GaN under Al₂O₃ (at N64, which was bonded to four Ga), from the valence edge of GaN"], "about": "Plane-wave PAW DFT, with waves that fade out about a cutoff of 510 eV and end at 561, the one k-point (¼, ¼, ¼) and 0.01 eV of Gaussian smearing. The meta-GGA r²SCAN and the screened hybrid HSE06 each relaxed all the atoms, at a fixed lattice. Each cell is a periodic stack of 200 to 350 atoms or so, and a charge's images are corrected for in a model of layered dielectrics. Each charge has the lowest form that a search found near that site with the charge kept at the defect. Where a level lies outside the stack's gap, one of its charges is only metastable, and may lie several eV over a form that gives its carrier to the bands. A layer's band edges are calculated apart, in the same functional on a k-mesh, and lined up by the potential at its inner atoms. They are the bulk material's, and lack a thin layer's confinement, though a monolayer's are those of the lone sheet. A crystal's have r²SCAN's shift from spin–orbit coupling, which nothing else has, and a glass's lie in the tails of its bands. Against 10 measured levels of dangling bonds at Si and SiC under SiO₂, HSE06 was 0.58 eV off on average (28% of the gap). That failed our check, as it did no better between like cases than predicting no change. On Si its +1/0 levels were on average 0.31 eV too low (28%), and its 0/−1 levels 0.13 eV too high (12%). On SiC those of a C adatom over a second-layer C, which may not be the measured centre, were 2.01 eV too high (62%). On the hollow site, which was tried afterwards, its +1/0 level was 0.43 eV too low (13%), and its 0/−1 level 0.92 eV too high (28%). Against 46 measured levels of main-group defects in bulk crystals, placed in the middle of such stacks' channels, HSE06 gave a value for 43, and was 0.13 eV off on average (7% of the gap). That missed our marks, but beat predicting no change between like cases. Against 24 measured levels of transition metals placed likewise, HSE06 was 0.18 eV off on average (13% of the gap). That passed our check. Against 9 measured levels in insulators, which are less surely assigned, HSE06 gave a value for 7, and was 0.54 eV off on average (8% of the insulator's calculated gap), mostly too low. That missed our marks, but beat predicting no change between like cases. Against 36 measured valence offsets at insulators, HSE06 was 0.73 eV off on average (36% of their size), mostly too low. That missed our marks, but beat predicting no change between like cases. HSE06's isotropic hyperfine couplings were a median of 22% from 9 measured ones. That missed our marks, but beat predicting no change between like cases. On Al₂O₃ on GaN(0001): The disorder of so small a cell leaves a built-in field of about 0.9 V/nm in the film, in HSE06, which shifts its levels with depth. The Al₂O₃ has partly ordered, following the crystal, with its O in five planes, so it is no true glass, though its band edges are taken as the glass's."}, {"for": ["25%: a vacancy of N, 6.1 Å into the Al₀.₂₅Ga₀.₇₅N from interface 2, the N face, (000-1), of Al₀.₂₅Ga₀.₇₅N under Al₂O₃ (at N64, which was bonded to three Ga and one Al), from the valence edge of Al₀.₂₅Ga₀.₇₅N"], "about": "Plane-wave PAW DFT, with waves that fade out about a cutoff of 510 eV and end at 561, the one k-point (¼, ¼, ¼) and 0.01 eV of Gaussian smearing. The meta-GGA r²SCAN and the screened hybrid HSE06 each relaxed all the atoms, at a fixed lattice. Each cell is a periodic stack of 200 to 350 atoms or so, and a charge's images are corrected for in a model of layered dielectrics. Each charge has the lowest form that a search found near that site with the charge kept at the defect. Where a level lies outside the stack's gap, one of its charges is only metastable, and may lie several eV over a form that gives its carrier to the bands. A layer's band edges are calculated apart, in the same functional on a k-mesh, and lined up by the potential at its inner atoms. They are the bulk material's, and lack a thin layer's confinement, though a monolayer's are those of the lone sheet. A crystal's have r²SCAN's shift from spin–orbit coupling, which nothing else has, and a glass's lie in the tails of its bands. Against 10 measured levels of dangling bonds at Si and SiC under SiO₂, HSE06 was 0.58 eV off on average (28% of the gap). That failed our check, as it did no better between like cases than predicting no change. On Si its +1/0 levels were on average 0.31 eV too low (28%), and its 0/−1 levels 0.13 eV too high (12%). On SiC those of a C adatom over a second-layer C, which may not be the measured centre, were 2.01 eV too high (62%). On the hollow site, which was tried afterwards, its +1/0 level was 0.43 eV too low (13%), and its 0/−1 level 0.92 eV too high (28%). Against 46 measured levels of main-group defects in bulk crystals, placed in the middle of such stacks' channels, HSE06 gave a value for 43, and was 0.13 eV off on average (7% of the gap). That missed our marks, but beat predicting no change between like cases. Against 24 measured levels of transition metals placed likewise, HSE06 was 0.18 eV off on average (13% of the gap). That passed our check. Against 9 measured levels in insulators, which are less surely assigned, HSE06 gave a value for 7, and was 0.54 eV off on average (8% of the insulator's calculated gap), mostly too low. That missed our marks, but beat predicting no change between like cases. Against 36 measured valence offsets at insulators, HSE06 was 0.73 eV off on average (36% of their size), mostly too low. That missed our marks, but beat predicting no change between like cases. HSE06's isotropic hyperfine couplings were a median of 22% from 9 measured ones. That missed our marks, but beat predicting no change between like cases. On Al₂O₃ on Al₀.₂₅Ga₀.₇₅N(0001): The disorder of so small a cell leaves a built-in field of about 0.6 V/nm in the film, in HSE06, which shifts its levels with depth. The Al₂O₃ has partly ordered, following the crystal, with its O in five planes, so it is no true glass, though its band edges are taken as the glass's."}], "members": [{"member": "0%: a vacancy of N, 6.2 Å into the GaN from interface 2, the N face, (000-1), of GaN under Al₂O₃ (at N64, which was bonded to four Ga), from the valence edge of GaN", "HSE06": 7.24, "HISS": 8.27, "r²SCAN": 6.74}, {"member": "25%: a vacancy of N, 6.1 Å into the Al₀.₂₅Ga₀.₇₅N from interface 2, the N face, (000-1), of Al₀.₂₅Ga₀.₇₅N under Al₂O₃ (at N64, which was bonded to three Ga and one Al), from the valence edge of Al₀.₂₅Ga₀.₇₅N", "HSE06": 8.06, "HISS": 9.11, "r²SCAN": 7.62}], "agreement": {"margin": 0.05, "all methods": {"on_each_member's_sign": {"agree": 2, "disagree": 0}, "on_each_pair's_order": {"agree": 1, "disagree": 0}}, "HISS against HSE06": {"on_each_member's_sign": {"agree": 2, "disagree": 0}, "on_each_pair's_order": {"agree": 1, "disagree": 0}, "mean_difference": 1.04, "mean_absolute_difference_as_percent_of_the_mean_size": 13.6, "mean_absolute_difference_in_changes_between_members_as_percent_of_their_mean_size": 2.4}, "r²SCAN against HSE06": {"on_each_member's_sign": {"agree": 2, "disagree": 0}, "on_each_pair's_order": {"agree": 1, "disagree": 0}, "mean_difference": -0.47, "mean_absolute_difference_as_percent_of_the_mean_size": 6.1, "mean_absolute_difference_in_changes_between_members_as_percent_of_their_mean_size": 7.3}}}]}